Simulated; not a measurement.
{"formula": "NiMn5S8", "space_group": "F-43m", "property": "magnetic moments under pressure", "method": {"name": "r²SCAN, from cells of slightly less and more volume with the shape and atoms relaxed, at 0 K", "program": "dft", "known_error": "In our tests of r²SCAN on three strongly magnetic metals, the net moment's fall with pressure was within 12% of the measured one in two of them, but three times too small in YFe₂, and in 29 crystals whose d ln m/d ln V was 1 or more, another meta-GGA found no magnetic order in half, and typically differed by a factor of two in the rest."}, "notes": ["r²SCAN can give V, Cr or Mn moments that are too large, or that the real metal lacks, and may then make it far too soft. In one test, on ten metals in which a third or more of the atoms were of those elements and had at least 1 μB, three bulk moduli were 24 to 43% below the measured ones, and the rest within 18%.", "The remaining notes are on the crystal's structure and ground state.", "Without a U, r²SCAN can turn an insulating sulfide or selenide with moments into a metal, as r²SCAN did GaV₄S₈ in our tests, though most such metals had no gap in HSE06 either.", "r²SCAN can give a metal moments that are too large, or that the real one lacks, and can choose the wrong order.", "r²SCAN's large moments on Mn made several metals' volumes over 5% too large in our tests."], "caution": "The crystal's structure or ground state is in some doubt; see the notes after the results.", "values": {"log_moment_slope_with_log_volume": 0.71, "hydrostatic_bulk_modulus_GPa": 74.2}, "structure": {"cell": {"a": 9.985}, "sites": [["Ni", "4a", 0, 0, 0], ["Mn", "4c", 0.25, 0.25, 0.25], ["Mn", "16e", 0.6253, 0.6253, 0.6253], ["S", "16e", 0.3841, 0.3841, 0.3841], ["S", "16e", 0.8702, 0.8702, 0.8702]], "relaxed_in": "r²SCAN", "starting_structure": "a calculated one from the Alexandria database"}, "ground_state": {"method": "r²SCAN", "program": "dft", "energy_above_hull_meV_per_atom": 22, "magnetic_order": "ferrimagnetic"}, "notes_on_the_results": {"notes": ["With 2% less and more volume (steps of 0.02 in ln V), and the shape and atoms relaxed, in the same magnetic order, the pressure changes by +1.54 and −1.43 GPa, which is a bulk modulus of 74.2 GPa.", "The integral of the spin density's size, which is 1.60 μB per atom, changes by −1.44% when squeezed and by +1.39% when stretched, so d ln m/d ln V is 0.71. The net moment doesn't change.", "The remaining notes are on the crystal's structure and ground state.", "The Mn ions lie on a symmetry axis and, by a rough count from the net moment, may have their d level partly filled, and no run started from a Jahn–Teller distortion that alternates from ion to ion. So r²SCAN could have missed a gap that needs such a distortion, or an order of the orbitals or charges."]}, "run_times": {"this_property": ["r²SCAN relaxation in a fixed cell, 3 runs (14 atoms, 7×7×7 k-mesh, spin-polarised): from 16 s to 24 s (both of those: 3 steps) on 16 vCPUs (AMD EPYC), summing to 56 s."]}}